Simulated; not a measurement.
{"formula": "HfNb3", "space_group": "Immm", "property": "plasma frequency and Fermi velocity", "method": {"name": "r²SCAN", "program": "The DFT code and BoltzTraP2 26.3.1", "known_error": "In our tests on 28 metals, its plasma frequencies missed the measured ones by 13% in the median and were mostly too high, most of all in the magnets Fe and FeSn, at 1.7 and 2.6 times the measured."}, "notes": ["BoltzTraP2 interpolated the bands from 3112 irreducible k-points. The sums over the Fermi surface are at 300 K, without spin–orbit coupling. The plasma frequency is Drude's, unscreened. All electrons are taken to have one mean free path λ, which isn't calculated. Correlations that make electrons heavier are left out."], "structure": {"cell": {"a": 3.356, "b": 4.861, "c": 9.3}, "sites": [["Hf", "2a", 0, 0, 0], ["Nb", "2c", 0.5, 0.5, 0], ["Nb", "4j", 0.5, 0, 0.2638]], "relaxed_in": "r²SCAN", "starting_structure": "a calculated one, made by putting other elements into a structure from the Materials Project or the Crystallography Open Database and relaxing it with the learned potential PET-OMat"}, "values": {"plasma_frequency_eV": 6.25, "rms_fermi_velocity_1e5_m_per_s": 4.45, "resistivity_times_mean_free_path_1e-16_ohm_m2": 6.09, "lowest_plasma_frequency_eV": 5.72, "highest_plasma_frequency_eV": 7.03, "resistivity_times_mean_free_path_along_best_axis_1e-16_ohm_m2": 4.62, "resistivity_times_mean_free_path_along_worst_axis_1e-16_ohm_m2": 7.44}, "ground_state": {"method": "r²SCAN", "program": "dft", "energy_above_hull_meV_per_atom": 45, "magnetic_order": "none"}, "notes_on_the_results": {"notes": ["The plasma frequency is 7.03 eV along a, 5.92 along b and 5.72 along c, with a root mean square of 6.25. On their own k-mesh, these sums have 1.43 states per eV and atom at the Fermi level.", "The resistivity times λ is 4.62 × 10⁻¹⁶ Ω m² along a, 7.06 along b and 7.44 along c, with a harmonic mean of 6.09."]}, "run_times": {"this_property": ["r²SCAN single point with band energies, 5 runs (4 atoms, 640 k-points): from 11 s (bands at 171 k-points) to 18 s (bands at 320 k-points) on 4 vCPUs (AMD EPYC), summing to 70 s.", "r²SCAN single point with band energies, 3 runs (4 atoms, 640 k-points): from 9 s (bands at 1,173 k-points) to 11 s (bands at 1,556 k-points) on 16 vCPUs (AMD EPYC), summing to 31 s.", "BoltzTraP2, band interpolation and Boltzmann transport, 4 runs (4 atoms, 6 bands): from 7 s (171 irreducible k-points) to 72 s (3,112 irreducible k-points) on 4 vCPUs (AMD EPYC), summing to 1.7 min.", "Together these used 20 vCPU-minutes."]}}